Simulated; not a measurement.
{"material": "Ir(001) on LaScO₃(010) (orthorhombic perovskite structure)", "family": "metal films on oxides and halides", "design": {"metal": "Ir(001)", "substrate": "LaScO3(010)"}, "interface": "Ir(001) on LaScO₃(010) (orthorhombic perovskite structure)", "metal_structure": "fcc", "model": "A clean film on a clean face, at 0 K. It is strained to a common cell with at least six of its atoms to a layer, and never to a smaller one or a multiple of that, even where the two lattices match, so it usually meets the face at many different sites. The work of adhesion is the work to part them, or twice the metal's surface energy if that is less. The contact angle follows from it by the Young–Dupré equation.", "method": "r²SCAN+rVV10 with PAW, in the DFT code. The learned potential PET-MAD searched for the face's reconstruction and the film's placing, and DFT relaxed the lowest that it found, with the ceramic's lower half held and the film's outer layers rigid. There is no dipole correction. The film was laid on two reconstructions. The first is from a search of the face's smallest cell, and the second is the lowest that fits this cell from further searches, of larger cells too. The work is counted from the more stable interface, which is the second, to the lower of the two bare slabs and of the two free films. The structures, the distances and the work before the sides relax are that interface's. The ceramic's surface energy is that of the lowest reconstruction that PET-MAD found in short searches of the face's smallest cell and of larger ones, by r²SCAN+rVV10, with its own PAW datasets and a smooth cutoff centred on 540 eV. It was relaxed on the slab's top, and the underside's share was taken off, so that the value is for a slab with it on both faces. A longer search might lower it. Each material's crystal, the ceramic's surface energy and the metal's were calculated once beforehand, and aren't among this design's timed runs. The crystals are from the DFT code, and a surface energy whose method isn't given above is from the DFT code.", "check_against_measurements": {"summary": "The work of adhesion was compared with published wetting, mostly read at second hand (Harding 1970, Ogino 1973, Li 1992, Gladkikh 2015, and others). Nearly all is of liquid drops, whose works were divided by 0.78, the median ratio of the liquids' measured tensions to the calculated surface energies. On 46 pairs, changes were 0.73 J/m² off, against 0.84 for predicting none, but changes of substrate alone were no better than predicting none, and Fe, Co and Ni on silica came out about 1 J/m² too low. So the least change is supported only for a change of metal. A single contact angle, fitted to all pairs, does better, at 0.60. Pairs that reacted in the laboratory were left out, though some are allowed here, such as Ti on MgO. The angle was not scored, and the height and the barrier are unchecked. Three pairs that were found later, on Y₂O₃ and BaTiO₃, were missed by 0.4 to 0.6 J/m², and leave those figures nearly as they are. Only 16 of the listed crystals were compared, so the rest are unchecked, as are films of Sb, Bi and compounds.", "properties": {"work of adhesion": {"bar": "missed, with an error in a change of 0.73 J/m² where at most 0.45 was allowed, and 73% of signs right where 80% were needed", "least_change_taken_as_resolved": "0.8 J/m²"}}, "failed": {"a work of adhesion's change between two substrates": "an error in a change of 0.68 J/m², against a bar of 0.45 and 0.60 for predicting no change"}}, "warnings": ["This face is polar, so half of its outermost plane was moved to the slab's other side. A real one may be compensated otherwise."], "caution": "Some of these results are doubtful; see the notes after them.", "work_of_adhesion_J_per_m2": 1.4, "work_to_part_J_per_m2": 1.4, "work_to_part_before_sides_relax_J_per_m2": 2.1, "work_to_part_by_PET_MAD_J_per_m2": 0.67, "given_back_as_sides_relax_J_per_m2": {"film": 0.14, "ceramic": 0.57}, "contact_angle_degrees": 127, "metal_surface_energy_J_per_m2": 3.55, "ceramic_surface_energy_mean_of_both_faces_J_per_m2": 1.75, "first_layer_above_highest_ceramic_atom_angstrom": 1.6, "first_layer_to_nearest_ceramic_atom": {"Ir–Sc": {"least_angstrom": 2.6, "mean_angstrom": 3.46, "film_atoms": 9, "film_atoms_near_the_least": 3, "near_means_within_angstrom": 0.35}, "Ir–O": {"least_angstrom": 2.08, "mean_angstrom": 3.05, "film_atoms": 9, "film_atoms_near_the_least": 3, "near_means_within_angstrom": 0.35}, "Ir–La": {"least_angstrom": 3.98, "mean_angstrom": 4.42, "film_atoms": 9, "film_atoms_near_the_least": 4, "near_means_within_angstrom": 0.35}}, "in_the_top_angstrom_of_a_cell_of_the_bare_face": "4 O and 2 Sc, over the 2 cells that the film spans, for the reconstruction under the film", "area_angstrom2": 65.4, "film_principal_strains": [0.0042, -0.0151], "angle_as_laid_between_film_shortest_in_plane_bond_and_face_shortest_repeat_degrees": 45.6, "k_mesh": [3, 3, 1], "electron_barrier_with_HSE06_edges_eV": 3.59, "ceramic_HSE06_gap_on_its_mesh_eV": 5.86, "barrier_range_over_the_middle_atoms_eV": 0.44, "barrier_definition": "The bulk's HSE06 conduction edge, lined up on the electrostatic potential at the slab's middle atoms, less the slab's r²SCAN+rVV10 Fermi level. The range is the span of those atoms' line-ups. That span is between single sites of a thin, relaxed slab, and isn't the mean's error. In 173 test designs the innermost atoms alone moved the mean by at most about 0.25 eV.", "crystals": ["LaScO₃ is indexed in Pnma, with a = 5.776 Å, b = 8.071 Å, c = 5.665 Å, as DFT relaxed it. It started from the Crystallography Open Database's entry 1532823, which PET-MAD relaxed first."], "structure_relaxed_by_PET_MAD": {"cell_angstrom": [[5.665, 5.776, 0.0], [-5.665, 5.776, 0.0], [0.0, 0.0, 35.057]], "elements": ["Sc", "Sc", "O", "O", "O", "O", "La", "La", "La", "La", "O", "O", "O", "O", "O", "O", "O", "O", "Sc", "Sc", "Sc", "Sc", "O", "O", "O", "O", "La", "La", "La", "La", "O", "O", "O", "O", "O", "O", "O", "O", "Sc", "Sc", "Sc", "Sc", "O", "O", "O", "O", "La", "La", "La", "La", "O", "O", "O", "O", "O", "O", "O", "O", "Sc", "Sc", "Sc", "Sc", "O", "O", "O", "O", "La", "La", "La", "La", "O", "O", "O", "O", "O", "O", "O", "O", "Sc", "Sc", "Ir", "Ir", "Ir", "Ir", "Ir", "Ir", "Ir", "Ir", "Ir", "Ir", "Ir", "Ir", "Ir", "Ir", "Ir", "Ir", "Ir", "Ir", "Ir", "Ir", "Ir", "Ir", "Ir", "Ir", "Ir", "Ir", "Ir", "Ir", "Ir", "Ir", "Ir", "Ir", "Ir", "Ir", "Ir", "Ir"], "positions_angstrom": [[2.74, 2.979, 5.5], [2.74, 8.755, 5.5], [1.393, 1.767, 5.837], [1.393, 7.543, 5.837], [1.782, 4.508, 5.894], [-3.883, 4.508, 5.894], [-2.969, 6.034, 7.429], [2.696, 6.034, 7.429], [0.179, 3.242, 7.424], [0.179, 9.017, 7.424], [-2.118, 8.45, 7.278], [-2.118, 2.675, 7.278], [4.959, 5.476, 7.501], [-0.705, 5.476, 7.501], [1.659, 4.567, 9.017], [-4.006, 4.567, 9.017], [1.191, 1.709, 8.992], [1.191, 7.485, 8.992], [-2.798, 8.665, 9.463], [-2.798, 2.889, 9.463], [5.61, 5.791, 9.402], [-0.055, 5.791, 9.402], [-1.674, 6.984, 9.883], [3.99, 6.984, 9.883], [-1.174, 9.847, 9.923], [-1.174, 4.072, 9.923], [2.88, 5.53, 11.47], [-2.785, 5.53, 11.47], [-0.055, 8.411, 11.471], [-0.055, 2.636, 11.471], [2.289, 3.058, 11.447], [2.289, 8.834, 11.447], [-5.114, 5.961, 11.461], [0.55, 5.961, 11.461], [-1.158, 9.844, 13.063], [-1.158, 4.068, 13.063], [-1.675, 6.956, 13.063], [3.99, 6.956, 13.063], [0.0, 0.0, 13.481], [0.0, 5.776, 13.481], [2.832, 2.888, 13.481], [-2.832, 2.888, 13.481], [1.145, 1.718, 13.889], [1.15, 7.488, 13.908], [1.688, 4.604, 13.879], [-3.971, 4.606, 13.873], [-2.885, 6.027, 15.5], [2.786, 6.039, 15.514], [0.038, 3.129, 15.499], [0.063, 8.913, 15.524], [-2.256, 8.451, 15.485], [-2.318, 2.702, 15.522], [5.109, 5.563, 15.482], [-0.547, 5.558, 15.515], [1.676, 4.586, 17.021], [-3.968, 4.603, 17.079], [1.167, 1.692, 17.033], [1.083, 7.512, 17.19], [2.79, 2.893, 17.518], [-2.842, 2.896, 17.58], [-5.654, 5.788, 17.521], [0.013, 5.698, 17.545], [-1.669, 6.921, 17.924], [3.894, 6.888, 17.866], [-1.143, 9.826, 17.929], [-1.108, 3.984, 17.969], [3.022, 5.471, 19.562], [-2.861, 5.624, 19.555], [-0.177, 8.307, 19.454], [0.025, 2.558, 19.697], [2.306, 3.14, 19.49], [2.069, 8.971, 19.628], [-5.118, 6.02, 19.472], [0.715, 5.908, 19.608], [1.214, 7.316, 22.182], [-1.34, 4.174, 20.935], [-1.479, 7.015, 20.879], [3.962, 7.111, 20.857], [2.865, 8.544, 21.461], [-0.176, 5.747, 21.489], [2.123, 14.003, 23.838], [3.992, 12.079, 23.873], [0.262, 15.899, 23.868], [0.287, 12.116, 23.855], [2.177, 10.207, 23.838], [-1.574, 14.035, 23.925], [4.035, 15.954, 23.819], [5.865, 14.125, 23.678], [2.225, 17.789, 23.684], [2.159, 15.969, 25.684], [4.063, 14.027, 25.671], [5.938, 12.111, 25.67], [0.296, 13.999, 25.768], [2.132, 12.112, 25.752], [4.041, 10.186, 25.722], [-1.643, 12.088, 25.69], [0.263, 10.147, 25.673], [2.139, 8.245, 25.682], [2.154, 14.023, 27.64], [4.042, 12.098, 27.64], [0.265, 15.949, 27.64], [0.265, 12.098, 27.64], [2.154, 10.173, 27.64], [-1.623, 14.023, 27.64], [4.042, 15.949, 27.64], [5.93, 14.023, 27.64], [2.154, 17.874, 27.64], [2.154, 15.949, 29.557], [4.042, 14.023, 29.557], [5.93, 12.098, 29.557], [0.265, 14.023, 29.557], [2.154, 12.098, 29.557], [4.042, 10.173, 29.557], [-1.623, 12.098, 29.557], [0.265, 10.173, 29.557], [2.154, 8.248, 29.557]]}, "structure_relaxed_by_DFT": {"cell_angstrom": [[5.665, 5.776, 0.0], [-5.665, 5.776, 0.0], [0.0, 0.0, 35.057]], "elements": ["Sc", "Sc", "O", "O", "O", "O", "La", "La", "La", "La", "O", "O", "O", "O", "O", "O", "O", "O", "Sc", "Sc", "Sc", "Sc", "O", "O", "O", "O", "La", "La", "La", "La", "O", "O", "O", "O", "O", "O", "O", "O", "Sc", "Sc", "Sc", "Sc", "O", "O", "O", "O", "La", "La", "La", "La", "O", "O", "O", "O", "O", "O", "O", "O", "Sc", "Sc", "Sc", "Sc", "O", "O", "O", "O", "La", "La", "La", "La", "O", "O", "O", "O", "O", "O", "O", "O", "Sc", "Sc", "Ir", "Ir", "Ir", "Ir", "Ir", "Ir", "Ir", "Ir", "Ir", "Ir", "Ir", "Ir", "Ir", "Ir", "Ir", "Ir", "Ir", "Ir", "Ir", "Ir", "Ir", "Ir", "Ir", "Ir", "Ir", "Ir", "Ir", "Ir", "Ir", "Ir", "Ir", "Ir", "Ir", "Ir", "Ir", "Ir"], "positions_angstrom": [[2.74, 2.979, 5.5], [2.74, 8.755, 5.5], [1.393, 1.767, 5.837], [1.393, 7.543, 5.837], [1.782, 4.508, 5.894], [-3.883, 4.508, 5.894], [-2.969, 6.034, 7.429], [2.696, 6.034, 7.429], [0.179, 3.242, 7.424], [0.179, 9.017, 7.424], [-2.118, 8.45, 7.278], [-2.118, 2.675, 7.278], [4.959, 5.476, 7.501], [-0.705, 5.476, 7.501], [1.659, 4.567, 9.017], [-4.006, 4.567, 9.017], [1.191, 1.709, 8.992], [1.191, 7.485, 8.992], [-2.798, 8.665, 9.463], [-2.798, 2.889, 9.463], [5.61, 5.791, 9.402], [-0.055, 5.791, 9.402], [-1.674, 6.984, 9.883], [3.99, 6.984, 9.883], [-1.174, 9.847, 9.923], [-1.174, 4.072, 9.923], [2.88, 5.53, 11.47], [-2.785, 5.53, 11.47], [-0.055, 8.411, 11.471], [-0.055, 2.636, 11.471], [2.289, 3.058, 11.447], [2.289, 8.834, 11.447], [-5.114, 5.961, 11.461], [0.55, 5.961, 11.461], [-1.158, 9.844, 13.063], [-1.158, 4.068, 13.063], [-1.675, 6.956, 13.063], [3.99, 6.956, 13.063], [0.0, 0.0, 13.481], [0.0, 5.776, 13.481], [2.832, 2.888, 13.481], [-2.832, 2.888, 13.481], [1.166, 1.7, 13.928], [1.166, 7.476, 13.904], [1.666, 4.581, 13.918], [-3.985, 4.595, 13.879], [-2.878, 6.013, 15.455], [2.777, 6.048, 15.504], [0.039, 3.141, 15.513], [0.07, 8.892, 15.492], [-2.26, 8.45, 15.515], [-2.315, 2.733, 15.51], [5.108, 5.566, 15.487], [-0.524, 5.617, 15.529], [1.721, 4.61, 17.134], [-3.951, 4.617, 17.053], [1.171, 1.704, 17.122], [1.132, 7.502, 17.146], [2.834, 2.874, 17.526], [-2.852, 2.92, 17.541], [-5.634, 5.743, 17.48], [0.015, 5.75, 17.542], [-1.627, 6.95, 18.064], [3.954, 6.911, 17.827], [-1.101, 9.79, 17.955], [-1.101, 4.0, 17.883], [3.024, 5.471, 19.454], [-2.908, 5.654, 19.599], [-0.206, 8.374, 19.61], [0.027, 2.501, 19.493], [2.379, 3.067, 19.548], [2.016, 9.017, 19.569], [-5.136, 5.919, 19.468], [0.685, 6.022, 19.582], [1.178, 7.46, 22.06], [-1.29, 4.132, 20.774], [-1.533, 6.847, 21.427], [3.953, 7.107, 20.727], [2.914, 8.562, 21.336], [-0.045, 5.566, 21.395], [2.155, 14.294, 23.69], [3.986, 12.39, 23.506], [0.323, 16.143, 23.778], [0.309, 12.355, 23.691], [2.197, 10.419, 23.67], [-1.544, 14.276, 23.773], [4.089, 16.197, 23.672], [5.945, 14.364, 23.555], [2.249, 18.033, 23.582], [2.223, 16.212, 25.53], [4.118, 14.235, 25.475], [5.96, 12.351, 25.484], [0.343, 14.222, 25.581], [2.218, 12.35, 25.508], [4.075, 10.473, 25.498], [-1.604, 12.343, 25.518], [0.314, 10.391, 25.495], [2.187, 8.495, 25.507], [2.202, 14.267, 27.46], [4.09, 12.342, 27.46], [0.314, 16.192, 27.46], [0.314, 12.342, 27.46], [2.202, 10.416, 27.46], [-1.575, 14.267, 27.46], [4.09, 16.192, 27.46], [5.978, 14.267, 27.46], [2.202, 18.118, 27.46], [2.202, 16.192, 29.377], [4.09, 14.267, 29.377], [5.978, 12.342, 29.377], [0.314, 14.267, 29.377], [2.202, 12.342, 29.377], [4.09, 10.416, 29.377], [-1.575, 12.342, 29.377], [0.314, 10.416, 29.377], [2.202, 8.491, 29.377]]}, "notes_on_the_results": {"warnings": ["The ceramic's top, from which the height is taken, is at its highest O, and 0.24 Å above the bare face's. Of the atoms in its outer 1 Å, 2 of 4 O have risen by 0.24 to 0.52 Å, 2 of 4 O have sunk by 0.15 to 0.56 Å and 1 of 2 Sc has sunk by 0.10 Å. The rest have kept their heights within 0.1 Å.", "The lowest reconstruction that was found lies 0.07 J/m² below the bare slab to which the work to part is counted, but doesn't fit this cell. So the work may be up to that much too high. The searches were short, so there may be lower ones."]}, "run_times": ["search of a film's placings with PET-MAD (116 atoms): 99 s on 16 vCPUs (AMD EPYC).", "r²SCAN+rVV10 relaxation of a slab, 5 runs (36 to 116 atoms): 37 to 572 s each on 16 vCPUs (AMD EPYC, Intel Xeon).", "r²SCAN+rVV10 single point of a bare slab, 2 runs (80 atoms): 45 to 104 s each on 16 vCPUs (Intel Xeon).", "r²SCAN+rVV10 single point of a bare film in the DFT code, 2 runs (36 atoms): 73 to 100 s each on 16 vCPUs (Intel Xeon).", "r²SCAN+rVV10 single point of a joined cell, 2 runs (116 atoms): 145 to 159 s each on 16 vCPUs (Intel Xeon).", "r²SCAN+rVV10 single point of a crystal (20 atoms): 16 s on 16 vCPUs (Intel Xeon).", "HSE06 single point of a crystal (20 atoms): 36 s on 16 vCPUs (Intel Xeon).", "search of a film's placings with PET-MAD (116 atoms): 60 s on 16 vCPUs (Intel Xeon).", "r²SCAN+rVV10 relaxation of a joined cell (116 atoms): 2,059 s on 16 vCPUs (Intel Xeon).", "r²SCAN+rVV10 relaxation of a bare slab, 2 runs (80 atoms): 169 to 520 s each on 16 vCPUs (AMD EPYC, Intel Xeon).", "r²SCAN+rVV10 relaxation of a bare film in the DFT code, 2 runs (36 atoms): 208 to 408 s each on 16 vCPUs (Intel Xeon)."]}